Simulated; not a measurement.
{"formula": "Ba3Ag3InTe6", "space_group": "Cmc2_1", "property": "band gap", "method": {"name": "HSE06, without phonons or spin–orbit coupling, but for the values that name the coupling", "program": "dft", "known_error": "In our tests on 80 compounds of Cu or Ag, HSE06 missed the measured gap by 0.35 eV on average, and was usually too narrow."}, "notes": ["The change that spin–orbit coupling makes to the gap is from HSE06 made self-consistent with it.", "HSE06's band edges weren't searched for again with the coupling, so its gap with that may really be narrower."], "caution": "The crystal's structure or ground state is in some doubt; see the notes after the results.", "structure": {"cell": {"a": 4.578, "b": 28.007, "c": 13.353}, "sites": [["Ag", "4a", 0, 0.1757, 0], ["Ag", "4a", 0, 0.2692, 0.1817], ["Ag", "4a", 0, 0.2834, 0.6102], ["Ba", "4a", 0, 0.2971, 0.9037], ["Ba", "4a", 0, 0.3996, 0.2245], ["Ba", "4a", 0, 0.4206, 0.6186], ["In", "4a", 0, 0.0216, 0.4569], ["Te", "4a", 0, 0.0123, 0.6641], ["Te", "4a", 0, 0.0771, 0.9171], ["Te", "4a", 0, 0.1667, 0.2121], ["Te", "4a", 0, 0.1801, 0.6035], ["Te", "4a", 0, 0.2986, 0.3914], ["Te", "4a", 0, 0.4264, 0.8929]], "relaxed_in": "r²SCAN+rVV10", "starting_structure": "a calculated one from the Open Quantum Materials Database"}, "values": {"band_gap_eV": 1.33, "gap_type": "direct", "valence_top_at": "Γ", "conduction_bottom_at": "Γ", "least_direct_gap_eV": 1.33, "band_gap_with_spin_orbit_eV": 1.17, "least_direct_gap_with_spin_orbit_eV": 1.17}, "ground_state": {"method": "r²SCAN+rVV10", "program": "dft", "energy_above_hull_meV_per_atom": 0, "band_gap_eV": 0.97, "band_gap_with_spin_orbit_eV": 0.84, "magnetic_order": "none"}, "notes_on_the_results": {"notes": ["The remaining notes are on the crystal's structure and ground state.", "The ground state's band edges weren't searched for again with spin–orbit coupling, so its gap with that may be too wide."]}, "run_times": {"this_property": ["HSE06 single point with band energies (26 atoms, 10 k-points, bands at 2 k-points): 47 s on 32 vCPUs (AMD EPYC).", "HSE06 single point, 2 runs (26 atoms, 10 k-points): 35 to 40 s each on 32 vCPUs (AMD EPYC).", "HSE06+SOC single point (26 atoms, 10 k-points): 4.2 min on 32 vCPUs (AMD EPYC).", "Together these used 3.3 vCPU-hours."]}}